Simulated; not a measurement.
{"formula": "BaSrTe2", "space_group": "P4/mmm", "property": "spin–orbit splittings at the band edges", "method": {"name": "r²SCAN with spin–orbit coupling", "program": "dft", "known_error": "In our tests on 11 semiconductors with no atom heavier than tellurium, r²SCAN's split-off energies were typically 5% under the measured ones (in Carrier and Wei, arXiv:cond-mat/0403409), while its gaps are usually too narrow, and its spin splittings have had only one test against measurement (Sakano et al., arXiv:1205.3005)."}, "notes": ["The bands, and so the gap, were made self-consistent with spin–orbit coupling, with no atom moved.", "The crystal has an inversion, which with time reversal keeps every level twofold, so no band's spins are split.", "The remaining notes are on the crystal's structure and ground state.", "The gap in r²SCAN+rVV10 is typically 20 to 30% too narrow, by our tests.", "With spin–orbit coupling a gap in r²SCAN+rVV10 is usually too narrow, so it needn't be nearer the real one than the gap without."], "caution": "The crystal's structure or ground state is in some doubt; see the notes after the results.", "structure": {"cell": {"a": 4.848, "c": 6.855}, "sites": [["Ba", "1a", 0, 0, 0], ["Sr", "1d", 0.5, 0.5, 0.5], ["Te", "1b", 0, 0, 0.5], ["Te", "1c", 0.5, 0.5, 0]], "relaxed_in": "r²SCAN+rVV10", "starting_structure": "a calculated one from the Alexandria database"}, "values": {"r²SCAN_gap_without_the_coupling_eV": 2.02, "r²SCAN_gap_with_the_coupling_eV": 1.75, "valence_top_at": "Γ", "conduction_bottom_at": "Γ", "valence_spin_splitting_meV": 0, "valence_spin_splitting_coefficient_α_eV_Å": 0, "conduction_spin_splitting_meV": 0, "conduction_spin_splitting_coefficient_α_eV_Å": 0}, "ground_state": {"method": "r²SCAN+rVV10", "program": "dft", "energy_above_hull_meV_per_atom": 24, "magnetic_order": "none"}, "notes_on_the_results": {"notes": ["Without the coupling, the valence edge at Γ has three levels within 1.0 meV. With it, the second pair of levels there lies 12 meV lower than the first, and the third 595 meV lower. The closest fit to one threefold level has a split-off energy of 589 meV. That doesn't count as a value, since without the coupling another level lies 573 meV lower, and the coupling here may be strong enough to mingle the two.", "Without the coupling, the conduction edge isn't a threefold level that lies clear of the other bands, so it gets no split-off energy.", "The remaining notes are on the crystal's structure and ground state.", "Another structure of this formula, one from Alexandria in space group R-3m, lies 18 meV per atom below the crystal."]}, "run_times": {"this_property": ["r²SCAN single point, 2 runs (4 atoms): 6 s (64 k-points) and 8 s (256 k-points) on 4 vCPUs (AMD EPYC).", "r²SCAN single point with band energies, 2 runs (4 atoms, 64 k-points): 7 s (bands at 6 k-points) and 8 s (bands at 61 k-points) on 4 vCPUs (AMD EPYC).", "r²SCAN+SOC single point with band energies (4 atoms, 64 k-points, with a search for the band edges over many further k-points): 8 s on 16 vCPUs (AMD EPYC).", "Together these used 4.1 vCPU-minutes."]}}